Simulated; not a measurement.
{"formula": "Mg2Ga2SeS4", "space_group": "P-3m1", "property": "orbital make-up of the electronic states", "method": {"name": "r²SCAN+rVV10, with Löwdin's projections of the states", "program": "our DFT code", "known_error": "In our tests on 61 crystals, our DFT code and VASP agreed within 0.05 eV on a centre and 1 point on a share nine times in ten, but another choice of orbitals often changes a share by 10 to 60% of itself, and typically moves a centre by 0.1 eV, or by 0.3 for an early metal's d and 0.7 for a metal's p."}, "notes": ["Our DFT code projects the states on free atoms' orbitals, made orthogonal by Löwdin's method, and our own script averages over energy, so counts and shares are approximate.", "A shell's centre is the mean energy of the middle 80% of its filled states, over all its element's atoms, and its marks are the means around their 10% and 90% points. Its count includes its share of the bonds, so a formally empty shell has one too.", "Energies are from the valence-band top, and states are counted down to −17 eV. A shell may have gaps between its marks, so its centre is a mean and needn't be a level. Weight in a distant band can pull a mark far out, and the centre too.", "The shares of the highest filled and the lowest empty state are means over any states that are degenerate with them. Those within 0.3 eV can differ, since a flatter band nearby can outweigh that state.", "The rest of the states lies in shells that aren't named, such as most elements' outer s, or in no orbital, as between the atoms. Most metals' empty p shells aren't projected on, so their neighbours' counts and shares take in part of that weight.", "These states are calculated without spin–orbit coupling, which would split Se 4p."], "caution": "The crystal's structure or ground state is in some doubt; see the notes after the results.", "structure": {"cell": {"a": 3.734, "c": 15.343}, "sites": [["Mg", "2d", "1/3", "2/3", 0.1056], ["Ga", "2d", "1/3", "2/3", 0.6661], ["Se", "1a", 0, 0, 0], ["S", "2d", "1/3", "2/3", 0.3971], ["S", "2d", "1/3", "2/3", 0.8084]], "relaxed_in": "r²SCAN+rVV10", "starting_structure": "a calculated one, made by putting other elements into a structure from the Materials Project or the Crystallography Open Database and relaxing it with the learned potential PET-OMat"}, "values": {"filled_shells": {"Ga 4s": {"electrons_per_atom": 1.0, "centre_eV": -8.62, "lower_mark_eV": -14.5, "upper_mark_eV": -5.6}, "Ga 4p": {"electrons_per_atom": 1.6, "centre_eV": null, "lower_mark_eV": null, "upper_mark_eV": -3.2}, "Se 4p": {"electrons_per_atom": 5.4, "centre_eV": -2.16, "lower_mark_eV": -4.5, "upper_mark_eV": -0.6}, "S 3p": {"electrons_per_atom": 4.8, "centre_eV": -3.44, "lower_mark_eV": -6.3, "upper_mark_eV": -1.5}}, "shares_within_0.3_eV_of_the_valence_band_top_percent": {"Se 4p": 89, "S 3p": 9, "the rest": 2}, "shares_within_0.3_eV_of_the_conduction_band_bottom_percent": {"Ga 4s": 41, "S 3p": 15, "Ga 4p": 14, "Se 4p": 1, "the rest": 28}, "shares_of_the_highest_filled_state_percent": {"Se 4p": 92, "S 3p": 6, "the rest": 2}, "shares_of_the_lowest_empty_state_percent": {"Ga 4s": 44, "Ga 4p": 14, "S 3p": 11, "the rest": 31}}, "ground_state": {"method": "r²SCAN+rVV10", "program": "our DFT code", "energy_above_hull_meV_per_atom": 42, "magnetic_order": "none"}, "notes_on_the_results": {"notes": ["Part of Ga 4p lies far down, among the s bands, which pull its lower mark down to −14.1 eV, and can pull its centre too, which comes out at −7.23 eV, so neither is given as a value.", "The remaining notes are on the crystal's structure and ground state.", "At its size, the gap in r²SCAN+rVV10 is typically 20 to 40% too narrow, by our tests, and can be under half the real one."]}, "run_times": {"this_property": ["Our DFT code, r²SCAN+rVV10 single point with density of states (9 atoms, 243 k-points, 1,156-point k-mesh for the density of states): 10 s on 16 vCPUs (AMD EPYC)."]}}